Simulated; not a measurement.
{"formula": "C15H9NO4S", "space_group": "P-1", "property": "band gap", "method": {"name": "HSE06, without phonons or spin–orbit coupling, but for the values that name the coupling", "program": "dft", "known_error": ""}, "notes": ["Coordinates of k are in the reciprocal axes of the conventional cell."], "values": {"band_gap_eV": 3.16, "gap_type": "indirect", "valence_top_at": "zone-boundary point k = (0, 0.5, −0.5)", "conduction_bottom_at": "zone-boundary point k = (0.5, 0, 0)", "least_direct_gap_eV": 3.29, "least_direct_gap_at": "zone-boundary point k = (0.5, 0, 0)", "band_gap_with_spin_orbit_eV": 3.16}, "structure": {"cell": {"a": 6.024, "b": 7.822, "c": 14.332, "alpha": 100.27, "beta": 93.2, "gamma": 111.66}, "sites": [["C", "2i", -0.0038, 0.0509, 0.2069], ["C", "2i", 0.0508, 0.2576, 0.6212], ["C", "2i", 0.0403, 0.8929, 0.2344], ["C", "2i", 0.0568, 0.2802, 0.1065], ["C", "2i", 0.1042, 0.6541, 0.85], ["C", "2i", 0.1089, 0.1337, 0.1337], ["C", "2i", 0.1308, 0.2199, 0.7062], ["C", "2i", 0.1638, 0.8786, 0.749], ["C", "2i", 0.214, 0.7347, 0.777], ["C", "2i", 0.1961, 0.8539, 0.4286], ["C", "2i", 0.2119, 0.3888, 0.5776], ["C", "2i", 0.353, 0.1888, 0.0128], ["C", "2i", 0.3747, 0.3058, 0.7428], ["C", "2i", 0.4532, 0.4768, 0.6159], ["C", "2i", 0.4646, 0.5682, 0.3031], ["H", "2i", 0.1407, 0.5404, 0.8717], ["H", "2i", 0.1465, 0.4188, 0.5131], ["H", "2i", 0.2523, 0.9399, 0.6924], ["H", "2i", 0.2749, 0.5055, 0.2751], ["H", "2i", 0.3405, 0.6855, 0.7423], ["H", "2i", 0.3287, 0.9836, 0.0903], ["H", "2i", 0.4401, 0.2737, 0.8069], ["H", "2i", 0.4229, 0.4198, 0.4174], ["H", "2i", 0.4321, 0.8667, 0.5286], ["O", "2i", 0.1974, 0.8418, 0.2048], ["O", "2i", 0.2663, 0.7789, 0.4935], ["O", "2i", 0.3193, 0.0087, 0.4126], ["O", "2i", 0.495, 0.1714, 0.9586], ["N", "2i", 0.2692, 0.0868, 0.0809], ["S", "2i", 0.2211, 0.3605, 0.0164]], "relaxed_in": "r²SCAN+rVV10", "starting_structure": "a measured one from the Crystallography Open Database"}, "ground_state": {"method": "r²SCAN+rVV10", "program": "dft", "energy_above_hull_meV_per_atom": 210, "band_gap_eV": 2.45, "magnetic_order": "none"}, "notes_on_the_results": {"notes": ["Spin–orbit coupling doesn't change the gap in r²SCAN on this structure, and so is taken not to change HSE06's.", "The remaining notes are on the crystal's structure and ground state.", "Its volume ends 5% smaller than in the measured structure from which it began. The calculation leaves out thermal and zero-point expansion."]}, "run_times": {"this_property": ["HSE06 single point with band energies (60 atoms, 18 k-points, bands at 6 k-points): 80 s on 32 vCPUs (Intel Xeon).", "r²SCAN single point, 2 runs (60 atoms): 11 s (18 k-points) and 22 s (80 k-points) on 16 vCPUs.", "r²SCAN single point with band energies, 3 runs (60 atoms, 18 k-points): from 10 s (bands at 30 k-points) to 33 s (bands at 79 k-points) on 16 vCPUs, summing to 58 s.", "r²SCAN+SOC single point with band energies (60 atoms, 18 k-points, with a search for the band edges over many further k-points): 44 s on 16 vCPUs (Intel Xeon).", "Together these used 79 vCPU-minutes.", "Of these, the runs added for a study of the band edges with spin–orbit coupling (methods run: r²SCAN, r²SCAN+SOC) used 36 vCPU-minutes.", "A calculation may also rest on runs that weren't added for it."]}}